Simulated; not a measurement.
{"formula": "Lu2S3", "space_group": "R-3c", "property": "lattice thermal conductivity", "of": {"temperature_K": 600}, "method": {"name": "the phonons' Boltzmann equation with three-phonon, four-phonon and isotope scattering, and wave-like tunnelling between branches, on forces from r²SCAN", "program": "The DFT code, phono3py 4.13 and FourPhonon 1.3, with our own scripts for the force constants", "known_error": "In our test of r²SCAN near 300 K on 44 crystals that are bonded in three dimensions, it lay typically 13% above single crystals' measured values and 50% above polycrystals', and one in ten was off by a factor of 2."}, "notes": ["The conductivity is a mean over directions, for the perfect lattice as it is at 0 K, whether or not that survives to this temperature.", "The force constants were fitted to the forces in 96 randomly displaced supercells, with Born charges found by perturbation theory with r²SCAN.", "The strongest bonds set the cubic forces' share, which says little of a loosely held atom.", "The carriers' medians are weighted by the heat that each mode carries, and that of the free path needn't be the product of the other two. These medians follow whichever modes still carry the heat, so more scattering can raise them.", "Branches are counted from the lowest at each wavevector.", "The phonons' mesh has 1,089 wavevectors, and a listed mode's share of the heat is that of all its equivalent wavevectors together. The modes nearest Γ also stand for the longer waves that the mesh misses, so their shares, and those of the lowest frequencies, depend on the mesh.", "Tunnelling between branches is in the conductivity, and is left out of the shares of the heat and of the medians.", "Wavevectors q are in the reciprocal axes of the conventional cell.", "The remaining notes are on the crystal's structure and ground state.", "A real form can lie above another if it is made at high pressure or temperature. DFT can also misrank two forms, as r²SCAN puts rutile above anatase, and hcp Co above bcc.", "The gap in r²SCAN is typically 20 to 30% too narrow, by our tests."], "structure": {"cell": {"a": 6.715, "c": 18.195}, "sites": [["Lu", "12c", 0, 0, 0.1512], ["S", "18e", 0.3045, 0, 0.25]], "relaxed_in": "r²SCAN", "starting_structure": "a calculated one from the Materials Project"}, "values": {"conductivity_W_per_m_K": 3.1, "conductivity_by_axis_W_per_m_K": {"a": 2.8, "b": 2.8, "c": 3.6}, "isotopically_pure_conductivity_W_per_m_K": 3.1, "conductivity_in_100_nm_grains_W_per_m_K": 1.9, "conductivity_by_axis_within_one_100_nm_grain_W_per_m_K": {"a": 1.8, "b": 1.8, "c": 2.1}, "frequency_below_which_heat_is_carried_in_100_nm_grains_cm-1": {"50%": 50, "90%": 120}, "percent_of_heat_by_the_lowest_three_branches_in_100_nm_grains": 65, "lattice_thermal_diffusivity_mm2_per_s": 1.8, "isochoric_heat_capacity_MJ_per_m3_K": 1.71, "heat_carriers": {"median_free_path_nm": 53, "median_speed_km_per_s": 2.2, "median_lifetime_ps": 20, "percent_of_heat_capacity_that_carries_half_the_heat": 0.51}, "frequency_below_which_heat_is_carried_cm-1": {"50%": 36, "90%": 100}, "percent_of_heat_by_frequency_cm-1": {"0 to 20": 18, "20 to 40": 39, "40 to 60": 19, "60 to 80": 8, "80 to 100": 6, "100 to 120": 4, "120 to 140": 3, "over 140": 3}, "percent_of_heat_by_branch": {"1": 28, "2": 19, "3": 32, "4": 2, "5": 1, "6": 2, "7 to 30": 15}, "modes_that_carry_the_most_heat": [{"branch": 3, "at": "q = (1/11, 0, 0)", "equivalent_wavevectors": 6, "frequency_cm-1": 23, "speed_km_per_s": 4.4, "lifetime_ps": 83, "percent_of_heat": 8.7}, {"branch": 3, "at": "q = (0, 0, 1/3)", "equivalent_wavevectors": 2, "frequency_cm-1": 26, "speed_km_per_s": 4.2, "lifetime_ps": 120, "percent_of_heat": 5.5}, {"branch": 1, "at": "q = (1/11, 0, 0)", "equivalent_wavevectors": 6, "frequency_cm-1": 11, "speed_km_per_s": 2.2, "lifetime_ps": 140, "percent_of_heat": 3.6}, {"branch": 1, "at": "q = (1/11, 0, 1/3)", "equivalent_wavevectors": 6, "frequency_cm-1": 18, "speed_km_per_s": 2.2, "lifetime_ps": 130, "percent_of_heat": 3.4}, {"branch": 3, "at": "q = (1/11, 0, 1/3)", "equivalent_wavevectors": 6, "frequency_cm-1": 36, "speed_km_per_s": 4.3, "lifetime_ps": 29, "percent_of_heat": 2.9}, {"branch": 1, "at": "q = (0, 1/11, 1/3)", "equivalent_wavevectors": 6, "frequency_cm-1": 18, "speed_km_per_s": 2.2, "lifetime_ps": 100, "percent_of_heat": 2.7}, {"branch": 2, "at": "q = (1/11, 0, 0)", "equivalent_wavevectors": 6, "frequency_cm-1": 13, "speed_km_per_s": 2.5, "lifetime_ps": 75, "percent_of_heat": 2.5}, {"branch": 3, "at": "q = (1/11, 1/11, 0)", "equivalent_wavevectors": 6, "frequency_cm-1": 40, "speed_km_per_s": 4.2, "lifetime_ps": 27, "percent_of_heat": 2.2}], "heat_capacity_weighted_anharmonic_linewidth_percent_of_frequency": 3.7, "cubic_forces_at_classical_thermal_displacements_percent_of_harmonic": 26, "four_phonon_percent_of_heat_carrying_phonons_scattering": 11, "tunnelling_percent_of_conductivity": 6}, "ground_state": {"method": "r²SCAN", "program": "dft", "energy_above_hull_meV_per_atom": 16, "magnetic_order": "none"}, "notes_on_the_results": {"notes": ["The conductivity would be 12% higher without four-phonon scattering, and unchanged in the relaxation-time approximation.", "Our own correction for the longest sound waves, which phono3py's mesh samples poorly, gives 14% of the conductivity.", "The grains' walls are taken to scatter every phonon. The conductivity in grains includes 0.18 W/(m K) of tunnelling, which was calculated again with the walls' scattering added to the modes' widths. The values by axis within one grain include tunnelling.", "Tunnelling isn't calculated again for the mean values without four-phonon scattering and with one isotope of each element, but is held at 0.18 W/(m K).", "By the fitted force constants, the lowest optical mode at Γ is 72 cm⁻¹, moving the atoms mostly along c, with 90% of its kinetic energy on Lu; and the lowest mode of the waves that double the cell, at q = (0, 1/2, 1), is 50 cm⁻¹, with 82% of its kinetic energy on Lu and 18% on S. A mode can be low because its atoms are heavy, so these shares needn't show which atom is held most loosely.", "A separate calculation of its harmonic spectrum, by frozen waves, found no imaginary mode at its own wavevectors.", "The remaining notes are on the crystal's structure and ground state.", "The crystal lies 16 meV per atom above another structure of this formula, one built by analogy with a form of Sc₂S₃, in space group Fddd."]}, "run_times": {"this_property": ["Drawing of randomly displaced supercells: 1 s on 4 vCPUs (Intel Xeon).", "r²SCAN single point, 78 runs: from 17 s (30 atoms, 9 k-points) to 2.3 min (50 atoms, 6 k-points) on 4 vCPUs, summing to 65 min.", "r²SCAN single point, 22 runs: from 10 s (40 atoms, 9 k-points) to 22 s (40 atoms, 12 k-points) on 16 vCPUs, summing to 5.6 min.", "r²SCAN DFPT permittivity and Born charges with their ground state (10 atoms, 50 k-points, further k-points of its own for the field's response): 37 s on 4 vCPUs (Intel Xeon 6975P-C).", "phono3py and FourPhonon, phonon Boltzmann transport with three-phonon scattering and randomly sampled four-phonon processes, after a fit of force constants to given forces (10 atoms, 1,089 three-phonon q-points): 4.0 min on 16 vCPUs (AMD EPYC).", "Together these used 6.9 vCPU-hours."]}}